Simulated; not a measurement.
{"formula": "AcInSn2Br8", "space_group": "P-1", "property": "Mössbauer parameters", "of": {"nucleus": "119Sn"}, "method": {"name": "r²SCAN+rVV10", "program": "dft", "known_error": "In our tests its isomer shifts missed 27 measured ones by 0.12 mm/s on average, and its splittings were typically a quarter off, and too large for tin(II)."}, "notes": ["The parameters are for atoms at rest. Velocities are for the γ ray of 23.87 keV. The splitting has the sign of eQVzz, for the excited level's tabulated quadrupole moment Q of −132 mb (Stone, IAEA, INDC(NDS)-0833, 2021).", "The isomer shift is against CaSnO₃ or SnO₂, from the density at the nucleus by a straight line that is fitted to the measured shifts of 27 sites. How well it ranks similar crystals hasn't been tested.", "Spin–orbit coupling is left out, which can move the gradients at and beside In and Sn. In our tests it moved some heavy elements' by next to nothing, and Bi's in Bi₂Se₃ by over half.", "The remaining notes are on the crystal's structure and ground state.", "The gap of a halide in r²SCAN+rVV10 is typically 25 to 35% too narrow, by our tests."], "structure": {"cell": {"a": 6.578, "b": 7.145, "c": 9.505, "alpha": 86.04, "beta": 85.03, "gamma": 89.89}, "sites": [["In", "1a", 0, 0, 0], ["Ac", "1b", 0, 0, 0.5], ["Sn", "2i", 0.5202, 0.5053, 0.2366], ["Br", "2i", 0.2471, 0.8346, 0.2554], ["Br", "2i", 0.2727, 0.8638, 0.7276], ["Br", "2i", 0.2562, 0.3594, 0.4742], ["Br", "2i", 0.2585, 0.366, 0.0648]], "relaxed_in": "r²SCAN+rVV10", "starting_structure": "a calculated one from the Alexandria database"}, "values": {"sites": {"Sn": {"isomer_shift_mm_per_s": 3.97, "quadrupole_splitting_mm_per_s": 0.84, "Vzz_1e21_V_per_m2": -10.2, "asymmetry": 0.15, "Vzz_axis": "at 12° to its shortest bond (to Br)"}}}, "ground_state": {"method": "r²SCAN+rVV10", "program": "dft", "energy_above_hull_meV_per_atom": 100, "magnetic_order": "none"}, "notes_on_the_results": {"notes": ["By Löwdin's projections, Sn's valence shell holds 1.92 s and 1.46 p electrons, of which the p orbital along the axis of Vzz holds 0.53 electrons, and the two across it 0.46 each on average. These counts move charge from anions to cations, so they compare only between sites with like neighbours, and to about 0.03 electron. In our tests an imbalance of under 0.2 electron followed the gradient poorly. In a few test crystals an s electron was worth about +3.6 mm/s of shift, and a p electron −0.4."]}, "run_times": {"this_property": ["r²SCAN+rVV10 single point with electric field gradients (12 atoms, 90 k-points): 18 s on 16 vCPUs (Intel Xeon).", "r²SCAN+rVV10 single point (12 atoms, 90 k-points): 13 s on 16 vCPUs (AMD EPYC).", "Together these used 8.3 vCPU-minutes."]}}